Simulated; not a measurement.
{"formula": "Ti2Rh2BiSb", "space_group": "Pm", "property": "Mössbauer parameters", "of": {"nucleus": "121Sb"}, "method": {"name": "r²SCAN", "program": "dft", "known_error": "In our tests its isomer shifts missed 16 measured ones by 0.5 mm/s on average, and its quadrupole couplings missed 83 measured ones of various elements, three of them Sb's, by 10% in the median."}, "notes": ["The parameters are for atoms at rest. Velocities are for the γ ray of 37.13 keV. The coupling is eQVzz, for the ground level's tabulated quadrupole moment Q of −543 mb (Stone, IAEA, INDC(NDS)-0833, 2021). A site's number counts its element's sites in the structure's order.", "The isomer shift is against InSb, from the density at the nucleus by a straight line that is fitted to the measured shifts of 16 sites. In our tests that line put InSb itself at +0.47 mm/s, and not at zero. How well it ranks similar crystals hasn't been tested.", "Spin–orbit coupling is left out, which can move the gradients at and beside Bi and Sb. In our tests it moved some heavy elements' by next to nothing, and Bi's in Bi₂Se₃ by over half."], "caution": "The crystal's structure or ground state is in some doubt; see the notes after the results.", "values": {"sites": {"Sb1": {"isomer_shift_mm_per_s": 2.64, "quadrupole_coupling_mm_per_s": 0.17, "Vzz_1e21_V_per_m2": -0.39, "asymmetry": 0.28, "Vzz_axis": "along c (towards a neighbouring Rh)"}, "Sb2": {"isomer_shift_mm_per_s": 2.65, "quadrupole_coupling_mm_per_s": 0.44, "Vzz_1e21_V_per_m2": -1.01, "asymmetry": 0.19, "Vzz_axis": "at 54° to its shortest bond (to Rh)"}, "Sb3": {"isomer_shift_mm_per_s": 2.63, "quadrupole_coupling_mm_per_s": -0.51, "Vzz_1e21_V_per_m2": 1.16, "asymmetry": 0.23, "Vzz_axis": "along b"}, "Sb4": {"isomer_shift_mm_per_s": 2.63, "quadrupole_coupling_mm_per_s": -0.61, "Vzz_1e21_V_per_m2": 1.4, "asymmetry": 0.2, "Vzz_axis": "at 64° to its shortest bond (to Rh)"}}, "mean_isomer_shift_mm_per_s": 2.64}, "structure": {"cell": {"a": 10.682, "b": 4.357, "c": 10.698, "beta": 109.5}, "sites": [["Ti", "1a", 0, 0, 0], ["Ti", "1a", 0.2458, 0, 0.7508], ["Ti", "1a", 0.4971, 0, 0.5032], ["Ti", "1a", 0.7474, 0, 0.2573], ["Ti", "1b", 0.1227, 0.5, 0.383], ["Ti", "1b", 0.3723, 0.5, 0.1274], ["Ti", "1b", 0.6205, 0.5, 0.8758], ["Ti", "1b", 0.8745, 0.5, 0.6264], ["Rh", "1a", 0.0021, 0, 0.7515], ["Rh", "1a", 0.2455, 0, 0.5073], ["Rh", "1a", 0.5026, 0, 0.2581], ["Rh", "1a", 0.747, 0, 0.002], ["Rh", "1b", 0.1241, 0.5, 0.1217], ["Rh", "1b", 0.368, 0.5, 0.8728], ["Rh", "1b", 0.6168, 0.5, 0.623], ["Rh", "1b", 0.8732, 0.5, 0.3848], ["Bi", "1a", 0.2477, 0, 0.2547], ["Bi", "1a", 0.4964, 0, 0.0033], ["Bi", "1a", 0.7483, 0, 0.7514], ["Bi", "1b", 0.8741, 0.5, 0.1305], ["Sb", "1a", 0.9971, 0, 0.5032], ["Sb", "1b", 0.1224, 0.5, 0.8755], ["Sb", "1b", 0.3715, 0.5, 0.6273], ["Sb", "1b", 0.6227, 0.5, 0.3788]], "relaxed_in": "r²SCAN", "starting_structure": "a calculated one from the Open Quantum Materials Database"}, "ground_state": {"method": "r²SCAN", "program": "dft", "energy_above_hull_meV_per_atom": 1, "magnetic_order": "none"}, "notes_on_the_results": {"notes": ["By Löwdin's projections, Sb2's valence shell holds 1.54 s and 3.72 p electrons, of which the p orbital along the axis of Vzz holds 1.24 electrons, and the two across it 1.24 each on average; Sb3's valence shell holds 1.54 s and 3.73 p electrons, of which the p orbital along the axis of Vzz holds 1.24 electrons, and the two across it 1.24 each on average; Sb4's valence shell holds 1.54 s and 3.72 p electrons, of which the p orbital along the axis of Vzz holds 1.24 electrons, and the two across it 1.24 each on average. These counts move charge from anions to cations, so they compare only between sites with like neighbours, and to about 0.03 electron. In our tests an imbalance of under 0.2 electron followed the gradient poorly. In a few test crystals an s electron was worth about −19 mm/s of shift, and a p electron +1.", "The remaining notes are on the crystal's structure and ground state.", "The ground state's band edges weren't searched for again with spin–orbit coupling, so its gap with that may be too wide.", "Without spin–orbit coupling, a narrow gap in r²SCAN of a compound of Sb, Te, Hg or Tl can be too wide as well as too narrow."]}, "run_times": {"this_property": ["r²SCAN single point with electric field gradients (24 atoms, 84 k-points): 33 s on 16 vCPUs (AMD EPYC).", "r²SCAN single point (24 atoms, 84 k-points): 55 s on 16 vCPUs (AMD EPYC).", "Together these used 23 vCPU-minutes."]}}